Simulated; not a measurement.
{"formula": "LaMnFeSi2", "space_group": "I-4m2", "property": "plasma frequency and Fermi velocity", "method": {"name": "r²SCAN", "program": "The DFT code and BoltzTraP2 26.3.1", "known_error": "In our tests on 28 metals, its plasma frequencies missed the measured ones by 13% in the median and were mostly too high, most of all in the magnets Fe and FeSn, at 1.7 and 2.6 times the measured."}, "notes": ["BoltzTraP2 interpolated the bands from 853 irreducible k-points. The sums over the Fermi surface are at 300 K, without spin–orbit coupling, averaged over magnetic domains. The plasma frequency is Drude's, unscreened. All electrons are taken to have one mean free path λ, which isn't calculated. Correlations that make electrons heavier are left out.", "These are the figures of the magnetic order that is given, and can change much with that order.", "The remaining notes are on the crystal's structure and ground state.", "r²SCAN puts the magnetic metals Cr, Fe and Co too low in energy beside many of their compounds, so one that has been made can seem unstable, most of all where that element is among its competing phases.", "r²SCAN can give a metal moments that are too large, or that the real one lacks, and can choose the wrong order."], "caution": "Some of these results are doubtful; see the notes after them.", "structure": {"cell": {"a": 4.101, "c": 10.52}, "sites": [["La", "2a", 0, 0, 0], ["Mn", "2c", 0, 0.5, 0.25], ["Fe", "2d", 0, 0.5, 0.75], ["Si", "4e", 0, 0, 0.3786]], "relaxed_in": "r²SCAN", "starting_structure": "a calculated one from the Materials Project"}, "values": {"plasma_frequency_eV": 1.22, "rms_fermi_velocity_1e5_m_per_s": 2.34, "resistivity_times_mean_free_path_1e-16_ohm_m2": 80.4, "lowest_plasma_frequency_eV": 1.03, "highest_plasma_frequency_eV": 1.31, "resistivity_times_mean_free_path_along_best_axis_1e-16_ohm_m2": 71.2, "resistivity_times_mean_free_path_along_worst_axis_1e-16_ohm_m2": 108}, "ground_state": {"method": "r²SCAN", "program": "dft", "energy_above_hull_meV_per_atom": 24, "magnetic_order": "antiferromagnetic"}, "notes_on_the_results": {"notes": ["The plasma frequency is 1.31 eV in the ab plane and 1.03 along c, with a root mean square of 1.22. On their own k-mesh, these sums have 0.19 states per eV and atom at the Fermi level.", "The resistivity times λ is 71.2 × 10⁻¹⁶ Ω m² in the ab plane and 108 along c, with a harmonic mean of 80.4.", "In this method it has few carriers, whose number rests on a slight overlap of the bands, so these figures are only rough.", "The remaining notes are on the crystal's structure and ground state.", "In its magnetic order, a distortion strains the crystal by up to 0.9% and shifts atoms by up to 0.05 Å, which is averaged out in the structure that is given."]}, "run_times": {"this_property": ["r²SCAN single point with band energies, 6 runs (10 atoms, 540 k-points, spin-polarised): from 29 s (bands at 134 k-points) to 62 s (bands at 320 k-points) on 16 vCPUs (AMD EPYC), summing to 5.1 min.", "BoltzTraP2, band interpolation and Boltzmann transport, 3 runs (10 atoms, 10 bands): from 4 s (134 irreducible k-points) to 5 s (853 irreducible k-points) on 4 vCPUs (AMD EPYC), summing to 13 s.", "Together these used 83 vCPU-minutes."]}}